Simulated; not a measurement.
{"formula": "Zr2CuAuGa2", "space_group": "P3m1", "property": "Bader charges", "method": {"name": "r²SCAN, with Bader's analysis of the density", "program": "our DFT code", "known_error": "In our tests on over 100 crystals, our DFT code's and VASP's mean charges of an element differed by 0.01 e in the median, and by about 0.3 e at most, in perchlorates, where our DFT code's match a calculation with all the electrons."}, "notes": ["Sites are numbered by element in the order of the structure's list, and are given only where an element's atoms differ by 0.05 e or more.", "A Bader charge is not an oxidation state: in a salt it's usually smaller, and in an alloy it also counts how the atoms share the space.", "Our own script averages the atoms' charges, and gives any maximum of the density on a bond between two like atoms of a non-metal or metalloid to those atoms.", "Electrons between the atoms, as in an electride, count as an atom's unless the density has a maximum there.", "The values leave out spin–orbit coupling."], "values": {"mean_charges_e": {"Zr": 1.59, "Cu": -0.67, "Au": -1.62, "Ga": -0.44}, "charges_of_unlike_sites_e": {"Zr1": 1.66, "Zr2": 1.51, "Ga1": -0.72, "Ga2": -0.17}, "mean_basin_volumes_Å3": {"Zr": 14.8, "Cu": 16.3, "Au": 24.4, "Ga": 17.6}}, "structure": {"cell": {"a": 4.269, "c": 6.684}, "sites": [["Zr", "1a", 0, 0, 0], ["Zr", "1a", 0, 0, 0.4867], ["Cu", "1b", "1/3", "2/3", 0.2049], ["Au", "1b", "1/3", "2/3", 0.79], ["Ga", "1c", "2/3", "1/3", 0.2677], ["Ga", "1c", "2/3", "1/3", 0.7027]], "relaxed_in": "r²SCAN", "starting_structure": "a calculated one from the Open Quantum Materials Database"}, "ground_state": {"method": "r²SCAN", "program": "our DFT code", "energy_above_hull_meV_per_atom": 7, "magnetic_order": "none"}, "run_times": {"this_property": ["Our DFT code, r²SCAN single point with Bader charges (6 atoms, 972 k-points): 43 s on 4 vCPUs (Intel Xeon)."]}}